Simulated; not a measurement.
{"formula": "AgGaS2", "space_group": "I-42d", "property": "the gap in a hybrid made for molecules, with unscreened exchange at long range", "method": {"name": "a long-range corrected hybrid, starting from the crystal as relaxed in r²SCAN", "program": "dft", "settings": {"hybrid": "CAM-B3LYP"}, "run_in": "CAM-B3LYP", "as_run": ["The DFT code calculated the crystal as relaxed in r²SCAN, with no atom moved, in CAM-B3LYP, which has 19% exact exchange at short range and 65% at long range, with parameters fitted to molecules."], "in_general": "CAM-B3LYP (Yanai et al., 2004) and LC-ωPBE (Vydrov and Scuseria, 2006) lack a crystal's screening. Spin–orbit coupling and zero-point motion are left out. Allowing for those, in our tests CAM-B3LYP's gaps were 1 to 3 eV too wide in semiconductors and main-group oxides, and LC-ωPBE's 4 to 5, reaching 5 and 7 with partly filled d shells. CAM-B3LYP was within about 1 eV in alkali halides and alkaline-earth fluorides. The DFT code gives the levels and the moments. Our own scripts find the band edges, taking levels between the k-mesh's points from a like hybrid of shorter range."}, "notes": ["The DFT code calculated the crystal as relaxed in r²SCAN, with no atom moved, in CAM-B3LYP, which has 19% exact exchange at short range and 65% at long range, with parameters fitted to molecules."], "values": {"band_gap_by_CAM-B3LYP_in_eV": 4.94}, "structure": {"cell": {"a": 5.758, "c": 10.384}, "sites": [["Ag", "4a", 0, 0, 0], ["Ga", "4b", 0, 0, 0.5], ["S", "8d", 0.2894, 0.25, 0.125]], "relaxed_in": "r²SCAN", "starting_structure": "a measured one from the Crystallography Open Database"}, "notes_on_the_results": {"notes": ["Band gap (CAM-B3LYP): 4.94 eV, direct, at Γ. r²SCAN's own gap is 1.57 eV, and direct."]}, "run_times": {"this_calculation": ["CAM-B3LYP single point (8 atoms, 75 k-points): 22 s on 16 vCPUs (Intel Xeon).", "The DFT code, double-range-separated hybrid single point with band energies (8 atoms, 75 k-points, bands at 3 k-points): 43 s on 16 vCPUs (Intel Xeon).", "Together these used 17 vCPU-minutes."]}}